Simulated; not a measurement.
{"material": "amorphous Zr₅₅Zn₄₀Co₅", "nominal_atomic_percent": {"Co": 5.0, "Zn": 40.0, "Zr": 55.0}, "how_its_cells_were_made": "The learned potential PET-OMat-S 1.0 cooled 6 melts of about 100 atoms (starting temperature 1700 to 1900 K) at 13 to 15 K/ps, with its pressure corrected to DFT's, to 45% of their starting temperature, and then to 300 K in a few ps. VASP, in r²SCAN at one k-point, with collinear spin from a ferromagnetic start, then relaxed each glass's atoms and volume at 0 K. So fast a quench leaves more disorder than a real glass has, and the composition may really crystallise or unmix.", "cell": "Number 5 of 6. One cell's values scatter about the glass's.", "atoms_in_the_cell": {"Co": 4, "Zn": 40, "Zr": 55}, "structure": {"method": "A learned potential's quench, relaxed in r²SCAN by VASP.", "cubic_cell_side_angstrom": 12.338, "positions_angstrom": {"Co": [[8.07, 2.35, 5.15], [3.32, 9.22, 6.95], [5.38, 0.42, 7.72], [8.02, 7.46, 12.05]], "Zn": [[11.95, 5.87, 10.95], [11.74, 11.55, 0.46], [4.57, 10.48, 4.93], [4.38, 5.71, 0.27], [3.38, 8.05, 2.57], [0.89, 6.38, 8.61], [0.95, 8.24, 10.67], [3.11, 10.13, 9.45], [6.76, 6.82, 3.58], [9.11, 6.72, 4.83], [8.55, 10.82, 3.91], [5.11, 4.13, 10.8], [2.09, 7.01, 6.53], [7.24, 10.85, 1.58], [6.38, 0.14, 12.24], [2.87, 3.75, 0.82], [5.11, 2.57, 8.99], [11.78, 2.03, 7.17], [10.78, 2.66, 4.13], [12.02, 1.12, 11.21], [0.41, 3.7, 12.25], [8.6, 3.06, 0.76], [4.15, 1.22, 5.2], [11.12, 5.39, 4.1], [7.78, 1.88, 7.65], [10.89, 2.33, 1.51], [10.92, 5.54, 8.28], [8.87, 6.77, 7.43], [3.39, 2.38, 2.88], [9.95, 10.56, 1.77], [10.99, 7.9, 9.2], [5.58, 2.74, 6.61], [6.31, 9.55, 3.49], [5.52, 0.38, 2.84], [10.29, 3.03, 11.29], [8.57, 9.9, 11.99], [9.59, 3.51, 8.94], [6.23, 7.29, 7.69], [11.59, 7.46, 2.64], [3.85, 0.7, 0.56]], "Zr": [[1.9, 11.13, 11.65], [1.13, 1.72, 5.0], [4.57, 7.64, 5.32], [3.07, 11.68, 6.95], [10.95, 9.62, 4.42], [7.08, 4.75, 8.49], [3.78, 4.97, 7.89], [1.52, 6.53, 3.94], [0.13, 3.45, 9.39], [6.07, 2.96, 3.85], [11.06, 10.59, 10.28], [7.67, 8.86, 5.79], [6.6, 5.22, 5.79], [8.87, 7.99, 2.23], [7.46, 2.5, 10.62], [5.79, 9.83, 11.11], [5.61, 10.09, 7.93], [5.67, 2.73, 0.9], [9.8, 0.45, 5.68], [10.91, 8.28, 12.24], [5.96, 8.08, 1.15], [7.61, 11.74, 9.41], [11.49, 7.38, 6.19], [4.5, 0.08, 10.09], [4.41, 5.32, 2.88], [10.5, 5.35, 1.04], [0.59, 4.56, 6.24], [2.51, 11.96, 3.41], [0.98, 0.13, 9.04], [6.73, 12.27, 5.7], [0.89, 9.29, 7.99], [1.3, 1.27, 1.21], [2.44, 5.28, 10.64], [3.65, 7.6, 8.84], [8.63, 4.41, 3.29], [5.95, 6.8, 10.57], [1.84, 9.36, 4.76], [3.34, 8.27, 12.01], [8.41, 1.11, 2.84], [2.65, 2.24, 10.71], [7.15, 5.37, 0.85], [9.62, 4.05, 6.3], [9.86, 10.14, 7.46], [4.2, 10.51, 1.5], [0.92, 9.63, 1.77], [10.1, 0.83, 9.03], [0.04, 11.52, 6.26], [2.61, 2.26, 7.61], [9.21, 0.36, 12.12], [9.14, 5.78, 10.57], [8.26, 8.57, 9.53], [1.4, 6.35, 0.94], [0.77, 3.86, 2.89], [3.37, 4.15, 5.2], [11.69, 0.01, 3.21]]}}, "density": {"method": "The volume that VASP's r²SCAN gave after the learned potential's quench.", "known_error": "Against 31 measured amorphous metals it was 3% high on average, and its root-mean-square error in a change was 9%.", "g_per_cm3": 6.96}}